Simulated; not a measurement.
{"formula": "CaY3", "space_group": "P-6m2", "property": "optical response and colour of a metal", "method": {"name": "r²SCAN", "program": "dft", "known_error": "In our tests on 21 metals, its reflectance near 633 nm missed the measured one by 4 percentage points in the median, but by 19 to 28 in copper, TiN and AuAl₂, and in an earlier test by 38 in VN."}, "notes": ["The spectrum is that of independent particles, without local fields or spin–orbit coupling. The free electrons' damping isn't calculated, but taken as 0.1 eV. The transitions between bands are smeared by 0.1 eV, and their lifetimes, which would smooth peaks and dips, are left out.", "A reflectance is a flat surface's at normal incidence, and the colour is that of its mirror reflection in daylight. They and ε are means over polarisations. The film is free-standing and has that mean ε, and the sunlight is AM1.5G. The sphere is far smaller than the wavelength, and a value for a range is a mean over photon energy.", "These are the figures of the magnetic order that is given, and can change much with that order. The plasma energy and colour can be far off if the moments are false. Its magnetic order, with its orbitals, has less symmetry than the structure, and so adds to any difference between polarisations. Domains, or warmth, would average that part out.", "The lowest plasmon is taken as the first energy at which ε₁ rises through zero with an ε₂ under 2, or under 5 if that zero is sharp. The strongest peak of energy loss can lie far higher. Over 8 eV ε₁ often grazes zero, so the plasmon can be many eV wide, and another zero could have counted. Its energy hasn't been tested against measurement.", "The remaining notes are on the crystal's structure and ground state.", "r²SCAN can give a metal moments that are too large, or that the real one lacks, and can choose the wrong order."], "caution": "The crystal's structure or ground state is in some doubt; see the notes after the results.", "structure": {"cell": {"a": 3.678, "c": 12.05}, "sites": [["Ca", "1a", 0, 0, 0], ["Y", "1b", 0, 0, 0.5], ["Y", "2h", "1/3", "2/3", 0.2625]], "relaxed_in": "r²SCAN", "starting_structure": "a calculated one from the Alexandria database"}, "values": {"unscreened_plasma_energy_of_free_electrons_eV": 1.77, "least_unscreened_plasma_energy_over_polarisations_eV": 0.92, "polarisation_of_plasmon_and_onset": "across c", "lowest_plasmon_eV": 11.04, "interband_onset_eV": null, "reflectance_percent": {"450 nm": 59, "550 nm": 53, "633 nm": 55, "650 nm": 55}, "permittivity_at_633_nm": {"ε1": -3.0, "ε2": 18}, "interband_ε2": {"0.5 eV": 49, "0.75 eV": 32, "1 eV": 26, "1.25 eV": 20, "1.5 eV": 21, "2 eV": 17, "3 eV": 7.7, "5 eV": 3.2}, "plasmonic_quality_−ε1/ε2_at_633_nm": 0.16, "colour_CIELAB": {"L*": 79, "a*": 1, "b*": -4, "C*": 4}, "sunlight_absorbed_by_an_opaque_piece_percent": 45, "daylight_through_a_10_nm_film_percent": 27, "width_of_hyperbolic_range_eV": 0.0, "absorption_of_a_small_sphere_in_water_um2_per_um3": {"400 to 700 nm": 22, "700 to 1350 nm": 5.9}, "mean_interband_ε2_from_800_to_2500_nm": 29}, "ground_state": {"method": "r²SCAN", "program": "dft", "energy_above_hull_meV_per_atom": 39, "magnetic_order": "ferrimagnetic", "kind_of_order_is_decided_in_this_method": false}, "notes_on_the_results": {"notes": ["The free electrons' plasma energy is 1.77 eV (2.1 across c and 0.9 along c). The plasmon is given for light polarised across c, where the crystal conducts best. That polarisation's ε₁ first rises through zero at 0.38 eV, but with an ε₂ of 39 that is too damped to count as a plasmon. The lowest zero that is sharp, or has little loss, is the plasmon at 11.04 eV. By axis, the lowest plasmons are: none under 8 eV (a zero at 0.38 eV is too damped) across c and 5.92 eV (a zero at 1.74 eV is too damped) along c.", "Up to 8 eV, the mean ε₂ of the transitions between bands has local peaks of 52 at 0.6 eV, 3.3 at 5.2 eV and 4.9 at 7.1 eV. For light polarised across c, the ε₂ of the transitions between bands is already over 1 at 0.3 eV, the lowest energy that is looked at, so no onset is given. A clear window, in which it stays under 1 just above the plasmon, is looked for only where the plasmon lies under 5 eV.", "At 633 nm, depending on the polarisation, it reflects 57% across c and 52% along c, a contrast of 6 points by the unrounded values.", "Between 0.5 and 5 eV, a small sphere of it in water absorbs with its most prominent peak at 4.17 eV, where its cross-section for each volume is 110 μm² per μm³ and ε is −2.3 + 2.9i for the polarisation that absorbs most. The sphere's plasmon needs ε₁ near −3.5 and a small ε₂.", "From 0.64 eV to 1.74 eV, ε₁ is negative for one polarisation and positive for another, and that is the widest of several such stretches. But to count as hyperbolic it has to be larger in size than ε₂ in both, and no such range is 0.05 eV wide. Within that stretch it comes nearest at 1.12 eV, where ε is 8.9 + 22i across c and −9.5 + 25i along c.", "The remaining notes are on the crystal's structure and ground state.", "The magnetic order is undecided, since most of the net moment is that of Y spins, alone or in chains or layers, on which the other spins' couplings largely cancel, and no order was obtained that differs only in that these alternate."]}, "run_times": {"this_property": ["r²SCAN single point with independent-particle optics (4 atoms, 1,800 k-points, 82 bands, k·p interpolation between the k-points, spin-polarised): 72 s on 16 vCPUs (AMD EPYC)."]}}